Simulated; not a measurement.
{"material": "amorphous Ag₅Te₇₀Se₂₅", "family": "infrared chalcogenide glasses", "design": {"base": "Te", "second": "Ag", "second_percent": 5, "third": "Se", "third_percent": 25, "fourth": null, "fourth_percent": 0}, "nominal_atomic_percent": {"Ag": 5.0, "Se": 25.0, "Te": 70.0}, "method": "One cell of this glass, which learned potentials quenched from the melt and DFT then relaxed. One cell's values scatter about the glass's. The melts were cooled under a load, which was chosen to bring six trial glasses near their measured densities. So fast a quench leaves more disorder than a real glass has, and the composition may really crystallise or unmix. VASP then calculated the cells in r²SCAN+rVV10 at one k-point, without spin. A cell counts as relaxed if no force is over 0.15 eV/Å. A learned potential proposes how the ions follow a strain or a field, and directions in which it slides are pinned. That can leave one cell's modulus a fifth too high. The moduli are Voigt's averages, an upper bound. Neighbours are counted within 0.4 Å of the sum of their covalent radii but not across four-membered rings, and their means are over the atoms. The mean bond length averages each kind of bond's median. The formation energy is from the elements' crystals and molecules, whose runs had their own cutoff and k-meshes, with no correction. The electrons' responses are plain r²SCAN's. The spectrum is of independent electrons on a finer mesh, with the empty bands raised by HSE06's shift. Tauc's line is fitted where α is 100,000 to 400,000 per cm. The index is at 1550 nm, from that spectrum alone. The index leaves out the defects' absorption, below the Tauc gap or under 0.25 eV in r²SCAN. A nearly gapless cell's index can be a fifth from the others'.", "check_against_measurements": {"summary": "Against measurements on chalcogenide films and glasses, this method's mean error, and its root-mean-square error in a change, were: density 3% low and 4% (32 cases, and 1 with no value); Young's modulus 14% low and 20% (32 cases); index 7% high and 11% (18 cases); dielectric constant κ 4% high and 24% (8 cases, and 2 with no value); Tauc gap 22% low and 29% (27 cases). Over amorphous materials of all sorts, they were 1% high and 2% for 50 bond lengths, and 1% high and 13% for 53 coordination numbers. Between like materials the Tauc gap did no better than predicting no change. There were too few cases to judge dielectric constant κ. No formation energy or thermal conductivity was compared.", "properties": {"density": {"bar": "met", "least_change_taken_as_resolved": "10%"}, "Young's modulus": {"bar": "missed, with an error in a change of 20%, against a bar of 13% and 44% for predicting no change", "least_change_taken_as_resolved": "22%"}, "refractive index": {"bar": "missed, with an error in a change of 11%, against a bar of 3.5% and 22% for predicting no change", "least_change_taken_as_resolved": "13%"}, "mean bond length": {"bar": "missed, with an error in a change of 2.7% among films, against a bar of 2% and 22% for predicting no change", "least_change_taken_as_resolved": "4%"}, "mean coordination number": {"bar": "missed, with an error in a change of 13% (15% among films), against a bar of 10% and 69% for predicting no change", "least_change_taken_as_resolved": "17%"}}, "failed": {"Tauc gap, between like materials": "an error in a change of 29%, against a bar of 9% and 24% for predicting no change"}}, "atoms_in_the_cell": {"Ag": 4, "Se": 25, "Te": 69}, "density_g_per_cm3": 5.786, "mean_coordination": 2.612, "mean_bond_length_angstrom": 2.778, "formation_energy_ev_per_atom": 0.094, "refractive_index": 5.356, "hse06_gap_between_levels_at_gamma_ev": 0.622, "failures": ["It gave no elastic constants. The learned potential, which proposes the ions' moves, kept sliding into other minima.", "It gave no response to a field. Its ε∞ was very uneven or far too large, as a level in the gap can make it, and is left out."], "structure_from_the_learned_potential": {"cubic_cell_side_angstrom": 14.521, "positions_angstrom": {"Ag": [[10.415, 4.211, 9.8], [14.076, 7.096, 9.412], [11.47, 11.107, 13.639], [10.57, 5.167, 3.373]], "Se": [[1.433, 6.916, 11.386], [0.709, 10.172, 14.133], [9.84, 3.306, 5.228], [0.018, 9.654, 2.737], [3.341, 6.129, 10.229], [10.36, 11.66, 1.455], [1.471, 8.096, 5.891], [14.085, 14.134, 7.079], [7.874, 8.545, 2.524], [13.923, 0.542, 2.761], [6.815, 14.504, 11.119], [6.707, 4.692, 2.725], [12.952, 4.157, 7.039], [2.79, 12.282, 2.036], [4.443, 1.272, 2.71], [9.947, 12.578, 11.964], [12.273, 7.278, 4.935], [4.642, 2.828, 8.295], [2.332, 6.881, 14.061], [2.595, 1.217, 0.189], [9.923, 5.736, 7.737], [6.47, 1.947, 14.392], [11.279, 12.967, 5.744], [11.201, 2.541, 0.02], [7.243, 6.211, 10.688]], "Te": [[6.326, 9.698, 6.588], [9.314, 5.845, 13.945], [13.34, 9.631, 5.315], [14.024, 12.398, 14.296], [4.589, 0.927, 12.95], [2.375, 10.33, 3.651], [8.659, 12.5, 4.962], [3.388, 6.335, 5.958], [0.75, 12.263, 5.583], [4.669, 0.305, 9.121], [5.54, 11.946, 10.576], [6.238, 6.567, 0.722], [7.598, 11.661, 8.566], [12.142, 9.551, 8.044], [10.193, 0.871, 7.94], [12.428, 5.517, 11.055], [10.689, 7.346, 1.41], [11.344, 0.683, 3.259], [12.585, 1.972, 9.202], [14.201, 3.686, 14.142], [12.174, 0.485, 11.519], [0.051, 9.791, 9.371], [3.485, 12.127, 12.87], [7.875, 4.571, 6.856], [8.394, 14.374, 13.192], [5.997, 6.191, 8.48], [12.997, 8.901, 12.909], [2.372, 9.72, 11.714], [13.731, 12.349, 2.645], [8.922, 8.512, 6.394], [4.26, 9.525, 9.556], [6.222, 13.929, 2.035], [0.607, 1.274, 12.953], [4.824, 10.391, 0.2], [7.454, 0.322, 6.273], [8.794, 9.478, 9.884], [8.39, 10.358, 12.556], [11.117, 12.237, 8.168], [3.659, 7.324, 1.81], [5.873, 11.89, 4.028], [2.769, 4.816, 3.125], [2.116, 2.514, 5.367], [0.686, 4.903, 8.058], [4.947, 2.621, 5.759], [7.818, 11.448, 0.885], [8.289, 1.721, 3.932], [0.05, 6.207, 4.16], [1.726, 13.685, 10.52], [2.83, 11.203, 7.443], [0.585, 3.429, 10.481], [5.259, 7.84, 4.619], [13.475, 2.343, 5.223], [8.381, 2.307, 9.54], [5.917, 8.542, 12.928], [13.27, 7.063, 0.539], [13.719, 12.633, 10.849], [9.691, 9.841, 3.979], [3.803, 3.764, 11.329], [13.126, 4.048, 2.978], [9.808, 2.562, 12.07], [6.689, 4.036, 12.057], [4.803, 13.138, 6.599], [10.663, 7.544, 11.755], [9.008, 3.556, 1.304], [10.848, 14.316, 0.718], [2.481, 14.427, 3.712], [2.417, 4.272, 0.08], [1.637, 0.758, 7.959], [8.104, 6.334, 4.255]]}}, "structure_relaxed_by_dft": {"cubic_cell_side_angstrom": 14.762, "positions_angstrom": {"Ag": [[10.39, 4.291, 10.09], [14.178, 6.987, 9.659], [11.428, 11.354, 13.932], [10.666, 5.153, 3.371]], "Se": [[1.523, 6.926, 11.672], [0.519, 10.493, 14.324], [9.933, 3.372, 5.273], [0.006, 10.099, 2.805], [3.446, 6.252, 10.439], [10.273, 11.946, 1.489], [1.758, 8.314, 5.645], [14.171, 14.564, 7.316], [8.103, 8.676, 2.796], [14.284, 0.838, 2.528], [6.659, 14.725, 11.225], [6.772, 4.902, 2.872], [13.387, 4.246, 7.293], [2.283, 12.862, 2.166], [4.265, 1.505, 2.446], [10.512, 13.01, 11.815], [12.603, 7.623, 4.699], [4.841, 2.971, 8.635], [2.303, 7.111, 13.956], [2.908, 1.487, 0.455], [10.178, 5.732, 7.93], [6.706, 1.28, 0.012], [11.135, 12.872, 5.701], [11.304, 2.499, 0.1], [7.339, 6.303, 10.94]], "Te": [[6.748, 9.969, 7.06], [9.459, 5.786, 14.27], [13.653, 9.953, 5.195], [14.058, 12.72, 14.45], [4.704, 0.933, 13.166], [2.598, 10.659, 3.538], [8.628, 12.603, 5.081], [3.526, 6.489, 5.867], [0.691, 12.888, 5.721], [4.616, 0.473, 9.285], [5.649, 12.078, 10.702], [6.291, 6.562, 0.925], [7.913, 11.948, 8.973], [12.292, 9.534, 8.066], [10.372, 0.904, 8.091], [12.446, 5.581, 11.286], [10.909, 7.311, 1.441], [11.875, 0.476, 3.272], [12.668, 1.718, 9.501], [0.039, 3.775, 13.671], [12.447, 0.064, 11.864], [14.737, 9.694, 9.352], [3.54, 12.321, 13.145], [8.056, 4.704, 7.013], [8.602, 14.427, 13.188], [6.188, 6.324, 8.678], [13.103, 9.145, 13.25], [2.364, 10.099, 11.891], [14.298, 12.904, 2.638], [9.208, 8.632, 6.697], [4.166, 9.723, 9.671], [6.176, 13.988, 1.916], [0.898, 1.182, 12.625], [4.728, 10.456, 0.196], [7.663, 0.23, 6.313], [9.232, 9.672, 10.322], [8.496, 10.24, 12.923], [11.322, 12.197, 8.159], [3.735, 7.445, 1.92], [5.437, 11.817, 4.027], [2.951, 5.116, 3.247], [2.332, 2.761, 5.616], [0.908, 5.141, 8.188], [5.132, 2.953, 6.035], [7.707, 11.688, 1.073], [8.455, 1.707, 4.019], [0.104, 6.419, 4.153], [1.647, 13.736, 10.567], [2.612, 11.312, 7.646], [0.945, 3.26, 10.504], [5.566, 8.158, 4.917], [13.783, 2.598, 5.364], [8.5, 2.317, 9.757], [6.005, 8.786, 13.155], [13.47, 7.136, 0.452], [13.951, 12.476, 10.877], [9.913, 9.883, 4.18], [3.863, 3.815, 11.478], [13.346, 4.232, 3.099], [9.932, 2.344, 12.2], [6.705, 4.106, 12.122], [4.764, 12.773, 6.64], [10.758, 7.601, 12.122], [9.211, 3.508, 1.289], [10.734, 14.668, 0.792], [2.568, 0.274, 4.076], [2.443, 4.49, 14.753], [1.603, 0.82, 8.268], [8.267, 6.445, 4.46]]}}, "run_times": ["melt and quench on the learned potential PET-MAD-S 1.6 (with VASP's single points, to correct its pressure), 6 runs (98 to 102 atoms): 4,357 to 7,847 s each on 4 vCPUs (AMD EPYC).", "r²SCAN+rVV10 relaxation in VASP, 6 runs (98 to 102 atoms): 1,472 to 2,664 s each on 16 vCPUs (AMD EPYC, Intel Xeon).", "r²SCAN response to a field in VASP (98 atoms): 9,855 s on 16 vCPUs (AMD EPYC).", "a step, with no result: 353 s on 16 vCPUs (AMD EPYC).", "r²SCAN+rVV10 elastic constants in VASP, with no result: 295 s on 16 vCPUs (Intel Xeon).", "HSE06 levels in VASP, 4 runs (98 to 102 atoms): 313 to 437 s each on 16 vCPUs (AMD EPYC).", "r²SCAN optical spectrum in VASP, 4 runs (98 to 102 atoms): 521 to 1,425 s each on 16 vCPUs (AMD EPYC).", "r²SCAN response to a field in VASP, with no result, 3 runs: 130 to 150 s each on 16 vCPUs (AMD EPYC).", "r²SCAN+rVV10 elastic constants in VASP, 5 runs (98 to 102 atoms): 1,248 to 1,903 s each on 16 vCPUs (AMD EPYC)."]}